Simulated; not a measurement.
{"formula": "K3PoF", "space_group": "Pm-3m", "property": "refractive index and optical absorption", "method": {"name": "r²SCAN+rVV10 by independent particles, moved to HSE06's gap, without excitons, local fields, phonons or spin–orbit coupling", "program": "dft", "known_error": "In our tests on 54 crystals with direct gaps over 1.2 eV, it missed the refractive index measured below the gap by 3% on average, while Abbe numbers were about a quarter too high, and absorption near the edge was often only half the measured."}, "notes": ["The onsets share the error of HSE06's gap. We have no test against measurement on compounds of Po or At, and in our tests on 56 of Tl, Pb or Bi, HSE06 without spin–orbit coupling missed the measured gap by 0.5 eV on average, and was usually too wide.", "The remaining notes are on the crystal's structure and ground state.", "Nearly all the compounds of Po from which the hull is built are copies of like elements' compounds, so a missing competing phase is likelier than usual.", "Without spin–orbit coupling, the gap in r²SCAN+rVV10 of a compound of Pb, Bi or Po can be far wider than the real one, as it is in PbTe and Bi₂Te₃.", "With spin–orbit coupling a gap in r²SCAN+rVV10 is usually too narrow, so it needn't be nearer the real one than the gap without."], "caution": "Some of these results are doubtful; see the notes after them.", "values": {"refractive_index_at_long_wavelengths": 1.99, "electronic_permittivity": 3.96, "refractive_index_at_589_nm": 2.13, "abbe_number": null, "onset_of_direct_absorption_at_1_per_μm_eV": 2.76, "onset_above_band_gap_eV": 0.02, "onset_of_direct_absorption_at_10_per_μm_eV": 3.51, "direct_absorption_at_589_nm_per_μm": 0, "efficiency_of_an_ideal_solar_cell_0.5_μm_thick_by_direct_absorption_percent": 7.5}, "structure": {"cell": {"a": 5.281}, "sites": [["K", "3c", 0, 0.5, 0.5], ["Po", "1a", 0, 0, 0], ["F", "1b", 0.5, 0.5, 0.5]], "relaxed_in": "r²SCAN+rVV10", "starting_structure": "a guess, made by putting other elements into another crystal's structure, with its cell estimated from like compounds, by learned potentials and a fit to DFT's volumes"}, "ground_state": {"method": "r²SCAN+rVV10", "program": "dft", "energy_above_hull_meV_per_atom": 0, "magnetic_order": "none"}, "notes_on_the_results": {"notes": ["Every transition is moved up by 0.24 eV, which makes the least direct gap 2.74 eV, as in HSE06. That is also its band gap.", "The transition across r²SCAN+rVV10's least direct gap, at Γ, is allowed: its Kane energy 2|p|²/m is 7.38 eV, as a mean over polarisations. That is summed over the 3 transitions within about 0.03 eV of the lowest.", "Up to 10 eV, the mean ε₂, smoothed by 0.1 eV, has peaks of 9.4 at 5.7 eV and 3.5 at 6.9 eV.", "The index rises by 0.1376 from 656 to 486 nm, for an Abbe number of 8.2, which doesn't count, since the crystal absorbs at or near those wavelengths.", "Sunlight (AM1.5G) offers 3.6 mA/cm² above the band gap of 2.74 eV, of which a film 500 nm thick on a mirror, with no reflection at its front, absorbs 3.4. With only the radiative loss of a perfect absorber with that gap, a film's efficiency would be 7.5%.", "Spin–orbit coupling, which is left out, narrows the least direct gap by 0.67 eV, and may move the onsets by as much. The absorption at 589 nm could then be much stronger. A solar cell's efficiency could be far from this one."]}, "run_times": {"this_property": ["HSE06 single point with band energies (5 atoms, 54 k-points, bands at 2 k-points): 10 s on 16 vCPUs (AMD EPYC).", "r²SCAN+rVV10 single point with independent-particle optics, 2 runs (5 atoms, 108 k-points): 9 s (1 k-point for the optics, 11 empty bands) and 21 s (27 empty bands, k·p interpolation between the k-points) on 4 vCPUs (AMD EPYC).", "Together these used 4.7 vCPU-minutes."]}}